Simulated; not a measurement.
{"formula": "SrAgGa2Al", "space_group": "I-4m2", "property": "Bader charges", "method": {"name": "r²SCAN, with Bader's analysis of the density", "program": "our DFT code", "known_error": "In our tests on over 100 crystals, our DFT code's and VASP's mean charges of an element differed by 0.01 e in the median, and by about 0.3 e at most, in perchlorates, where our DFT code's match a calculation with all the electrons."}, "notes": ["A Bader charge is not an oxidation state: in a salt it's usually smaller, and in an alloy it also counts how the atoms share the space.", "Our own script averages the atoms' charges, and gives any maximum of the density on a bond between two like atoms of a non-metal or metalloid to those atoms.", "Electrons between the atoms, as in an electride, count as an atom's unless the density has a maximum there."], "structure": {"cell": {"a": 4.358, "c": 11.133}, "sites": [["Sr", "2a", 0, 0, 0], ["Ag", "2c", 0, 0.5, 0.25], ["Ga", "4e", 0, 0, 0.3858], ["Al", "2d", 0, 0.5, 0.75]], "relaxed_in": "r²SCAN", "starting_structure": "a calculated one from the Open Quantum Materials Database"}, "values": {"mean_charges_e": {"Sr": 1.36, "Ag": -0.6, "Ga": -0.86, "Al": 0.96}, "mean_basin_volumes_Å3": {"Sr": 19.1, "Ag": 23.3, "Ga": 24.4, "Al": 14.4}}, "ground_state": {"method": "r²SCAN", "program": "our DFT code", "energy_above_hull_meV_per_atom": 0, "magnetic_order": "none"}, "run_times": {"this_property": ["Our DFT code, r²SCAN single point with Bader charges (5 atoms, 864 k-points): 19 s on 4 vCPUs (AMD EPYC)."]}}